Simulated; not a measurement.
{"formula": "Cr2MnZn", "space_group": "P4mm", "property": "relaxed structure and formation energy", "method": {"name": "r²SCAN", "program": "dft", "known_error": "On magnetic metals in our tests, it missed measured formation enthalpies by 0.08 eV per atom and volumes by 2% on average. Its competing phases and elements may have used any of our builds. Put on one zero, their energies agreed within 0.13 meV per atom in nine of ten, but about one magnetic run in fifty ended in another state."}, "notes": ["A learned potential took the relaxation's first steps, and DFT finished it. No distortion of lower symmetry was looked for, except any that an order of spins or orbitals brings, so the crystal may be unstable against one.", "The hull is built from a list of measured and predicted phases of these elements, in the same method. Most of those were relaxed by a learned potential and then loosely by DFT, which in a few left the potential's cell as it was.", "In our tests the cohesive energies of 22 transition metals missed by 0.4 eV per atom on average, and a compound carries its elements' errors in proportion.", "The states at the Fermi level are averaged over about 0.1 eV.", "A label such as Cr1 counts that element's sites, in the structure's order.", "Our list of phases has no other structure of this formula, so none was compared.", "r²SCAN puts the magnetic metals Cr, Fe and Co too low in energy beside many of their compounds, so one that has been made can seem unstable, most of all where that element is among its competing phases. In our tests, the formation energies of CoSb, Co₂P, Zr₂Co, HfCo₂, FeGe, FeSi and Cr₃Si lay about 0.1 to 0.2 eV per atom above measured ones, but those of Pt's alloys with Cr or Fe (CrPt₃, FePt, FePt₃ and Fe₃Pt) lay about as far below.", "r²SCAN can give a metal moments that are too large, or that the real one lacks, and can choose the wrong order.", "r²SCAN's large moments on Cr made several metals' volumes over 5% too large in our tests."], "values": {"formation_energy_eV_per_atom": -0.012, "energy_above_hull_meV_per_atom": 44, "cohesive_energy_eV_per_atom": 2.93, "band_gap_eV": 0.0, "states_at_fermi_level_per_eV_per_atom": 0.59, "unenhanced_sommerfeld_coefficient_mJ_per_K2_per_mol_of_atoms": 1.4, "density_g_per_cm3": 6.62, "volume_Å3_per_atom": 14.08, "magnetic_order": "antiferromagnetic", "kind_of_order_is_decided_in_this_method": true, "net_moment_μB_per_formula_unit": 0.0, "dimensions_of_bonding": 3, "is_polar": true, "nearest_neighbours_Å": {"Cr–Cr": 2.63, "Cr–Mn": 2.63, "Mn–Zn": 2.64}, "neighbours": {"Cr1": "4 Cr at 2.63 Å, 4 Zn at 2.65 Å and 2 Mn at 2.85 and 2.89 Å", "Cr2": "4 Cr at 2.63 Å, 4 Mn at 2.63 Å and 2 Zn at 2.86 and 2.87 Å", "Mn": "6 Cr (4 at 2.63, 1 at 2.85 and 1 at 2.89 Å) and 4 Zn at 2.64 Å", "Zn": "4 Mn at 2.64 Å and 6 Cr (4 at 2.65, 1 at 2.86 and 1 at 2.87 Å)"}, "shortest_distances_of_other_pairs_Å": {"Mn–Mn": 3.13, "Zn–Zn": 3.13}, "lowest_mixture_of_other_formulas": [{"formula": "Cr", "share_of_atoms": 0.438}, {"formula": "Mn2Zn", "space_group": "I4/mmm", "share_of_atoms": 0.375, "formation_energy_eV_per_atom": -0.093, "structure_is_from": "our own calculations"}, {"formula": "CrZn2", "space_group": "P6_3/mmc", "share_of_atoms": 0.188, "formation_energy_eV_per_atom": -0.114, "structure_is_by_analogy": true}], "energy_above_that_mixture_meV_per_atom": 44}, "structure": {"cell": {"a": 3.133, "c": 5.735}, "sites": [["Cr", "1a", 0, 0, 0], ["Cr", "1b", 0.5, 0.5, 0.2479], ["Mn", "1a", 0, 0, 0.4961], ["Zn", "1b", 0.5, 0.5, 0.7468]], "relaxed_in": "r²SCAN", "before_relaxation": {"source": "a calculated one from the Alexandria database", "space_group": "P4mm", "cell": {"a": 2.929, "c": 5.907}, "sites": [["Cr", "1a", 0, 0, 0], ["Cr", "1b", 0.5, 0.5, 0.2272], ["Mn", "1a", 0, 0, 0.4659], ["Zn", "1b", 0.5, 0.5, 0.7284]]}}, "notes_on_the_results": {"notes": ["The formation energy is relative to antiferromagnetic bcc Cr, antiferromagnetic δ-Mn (lower in r²SCAN than its usual form) and hcp Zn."]}, "run_times": {"relaxation_and_ground_state": ["The learned potential PET-OMat, first guess at the structure, which DFT may not use (4 atoms): 11 s on 4 vCPUs (AMD EPYC).", "r²SCAN single point (4 atoms, 192 k-points, spin-polarised): 25 s on 4 vCPUs (Intel Xeon).", "r²SCAN relaxation (4 atoms, 810 k-points, spin-polarised, 9 steps): 63 s on 4 vCPUs (Intel Xeon).", "r²SCAN relaxation, 5 runs (spin-polarised): from 5 s (8 atoms, 324 k-points, 2 steps) to 34 s (8 atoms, 324 k-points, 19 steps) on 16 vCPUs, summing to 93 s.", "r²SCAN single point, 21 runs (spin-polarised, light settings): from 8 s (4 atoms, 810 k-points) to 31 s (8 atoms, 392 k-points) on 4 vCPUs, summing to 5.6 min.", "r²SCAN single point, 5 runs (8 atoms, spin-polarised): from 6 s to 14 s (both of those: 400 k-points, light settings) on 16 vCPUs, summing to 45 s.", "r²SCAN single point with band energies (8 atoms, 1,936 k-points, bands at 196 k-points, spin-polarised): 20 s on 16 vCPUs (AMD EPYC).", "Together these used 71 vCPU-minutes."]}}